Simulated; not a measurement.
{"formula": "NdSe2", "space_group": "P2_1/c", "property": "orbital make-up of the electronic states", "method": {"name": "r²SCAN+rVV10, with Löwdin's projections of the states", "program": "our DFT code", "known_error": "In our tests on 61 crystals, our DFT code and VASP agreed within 0.05 eV on a centre and 1 point on a share nine times in ten, but another choice of orbitals often changes a share by 10 to 60% of itself, and typically moves a centre by 0.1 eV, or by 0.3 for an early metal's d and 0.7 for a metal's p."}, "notes": ["Our DFT code projects the states on free atoms' orbitals, made orthogonal by Löwdin's method, and our own script averages over energy, so counts and shares are approximate.", "A shell's centre is the mean energy of the middle 80% of its filled states, over all its element's atoms, and its marks are the means around their 10% and 90% points. Its count includes its share of the bonds, so a formally empty shell has one too.", "Energies are from the valence-band top, and states are counted down to −17 eV. A shell may have gaps between its marks, so its centre is a mean and needn't be a level. Weight in a distant band can pull a mark far out, and the centre too.", "The shares of the highest filled and the lowest empty state are means over any states that are degenerate with them. Those within 0.3 eV can differ, since a flatter band nearby can outweigh that state.", "The rest of the states lies in shells that aren't named, such as most elements' outer s, or in no orbital, as between the atoms. Most metals' empty p shells aren't projected on, so their neighbours' counts and shares take in part of that weight.", "The d shell of Nd is wide enough to take in part of the neighbours' states, so its weight in the filled states can be too high.", "These states are calculated without spin–orbit coupling, which would split Se 4p.", "The remaining notes are on the crystal's structure and ground state.", "Nd is calculated as trivalent, with its 4f electrons held in the core, so their moment and levels are left out. Its PAW file is pslibrary's, regenerated with an added f projector that was set by agreement with VASP."], "caution": "The crystal's structure or ground state is in some doubt; see the notes after the results.", "structure": {"cell": {"a": 8.479, "b": 4.178, "c": 8.383, "beta": 90.11}, "sites": [["Nd", "4e", 0.2255, 0.2216, 0.3733], ["Se", "4e", 0.1318, 0.7434, 0.1252], ["Se", "4e", 0.498, 0.6826, 0.3822]], "relaxed_in": "r²SCAN+rVV10", "starting_structure": "a calculated one from the Materials Project"}, "values": {"filled_shells": {"Nd 5d": {"electrons_per_atom": 1.9, "centre_eV": null, "lower_mark_eV": null, "upper_mark_eV": -1.8}, "Se 4p": {"electrons_per_atom": 4.5, "centre_eV": -3.06, "lower_mark_eV": -5.2, "upper_mark_eV": -1.4}}, "shares_within_0.3_eV_of_the_valence_band_top_percent": {"Se 4p": 88, "Nd 5d": 6, "the rest": 6}, "shares_within_0.3_eV_of_the_conduction_band_bottom_percent": {"Nd 5d": 90, "Se 4p": 3, "the rest": 7}, "shares_of_the_highest_filled_state_percent": {"Se 4p": 88, "Nd 5d": 6, "the rest": 6}, "shares_of_the_lowest_empty_state_percent": {"Nd 5d": 92, "Se 4p": 1, "the rest": 7}}, "ground_state": {"method": "r²SCAN+rVV10", "program": "our DFT code", "energy_above_hull_meV_per_atom": 0, "magnetic_order_without_4f_moments": "none"}, "notes_on_the_results": {"notes": ["Part of Nd 5d lies far down, among the s bands, which pull its lower mark down to −11.5 eV, and can pull its centre too, which comes out at −3.85 eV, so neither is given as a value.", "The remaining notes are on the crystal's structure and ground state.", "Learned potentials relaxed some other structures of this formula and put them higher, and DFT didn't calculate them, so one may still be lower.", "In r²SCAN+rVV10, a gap as narrow as this crystal's is often half the real one, or less."]}, "run_times": {"this_property": ["Our DFT code, r²SCAN+rVV10 single point with density of states (12 atoms, 112 k-points, 637-point k-mesh for the density of states): 48 s on 16 vCPUs (AMD EPYC)."]}}